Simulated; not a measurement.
{"formula": "LiTa3O8", "space_group": "P2_1/c", "property": "vacancy", "of": {"defect": "Ta vacancy", "site": ["Ta", "4e", 0.2517, 0.7431, 0.4225], "charge": 0}, "method": {"name": "r²SCAN supercell, relaxed in a fixed cell", "program": "dft", "known_error": "In 25 pure metals the vacancy's energy was 0.3 eV from the measured one on average and up to 1.1 eV off, and five vacancies other than O's in compounds with a gap were 0.2 to 1.1 eV too low; no alloy or metallic compound was checked, and of magnetic compounds only two oxides, whose O vacancies were 0.3 and 0.9 eV too high."}, "notes": ["It is in a supercell of 96 atoms that repeats every 9.0 Å.", "In the compound the chemical potential of Ta is at most its element's, and wherever it is lower, the vacancy costs less by as much.", "Only the neutral defect was calculated, though in a crystal with a gap a charged one may cost less.", "An element's sites are numbered in the order in which the structure lists them.", "The values leave out spin–orbit coupling.", "The remaining notes are on the crystal's structure and ground state.", "In a wide-gap oxide of Ti, V, Nb, Ta, Mo or W, the gap in r²SCAN is typically 0 to 15% below the measured edge of absorption, by our tests."], "structure": {"cell": {"a": 7.463, "b": 5.045, "c": 15.269, "beta": 107.26}, "sites": [["Li", "4e", 0.237, 0.2438, 0.0786], ["Ta", "4e", 0.0105, 0.7405, 0.1627], ["Ta", "4e", 0.2517, 0.7431, 0.4225], ["Ta", "4e", 0.498, 0.7387, 0.1666], ["O", "4e", 0.0005, 0.0634, 0.0983], ["O", "4e", 0.0854, 0.5882, 0.7844], ["O", "4e", 0.1477, 0.0652, 0.4513], ["O", "4e", 0.2345, 0.6003, 0.1545], ["O", "4e", 0.2769, 0.085, 0.8455], ["O", "4e", 0.3544, 0.6059, 0.5392], ["O", "4e", 0.4182, 0.0669, 0.2182], ["O", "4e", 0.4605, 0.5785, 0.8985]], "relaxed_in": "r²SCAN", "starting_structure": "a calculated one from the Materials Cloud three-dimensional crystals database, as copied in the data set Massive Atomic Diversity"}, "values": {"formation_energy_with_its_atom_put_in_its_element_eV": 14.42, "the_same_with_no_atom_moved_eV": 19.8, "element_as": "bcc Ta (space group Im-3m)", "change_of_net_moment_muB": 1.0}, "ground_state": {"method": "r²SCAN", "program": "dft", "energy_above_hull_meV_per_atom": 0, "magnetic_order": "none"}, "notes_on_the_results": {"notes": ["Of the sites that DFT relaxed, the cheapest is Ta2.", "Relaxing moves the nearest atoms: 5 O by between 1.32 Å inwards and 0.31 Å outwards. That counts only the distance from the site, and the whole move is up to 1.88 Å. The distances that shorten by 0.4 Å or more, to under 3.6 Å, are 1 O–O from 2.96 to 1.34 Å, 1 O–O from 2.78 to 1.35 Å, 1 O–Ta from 3.72 to 3.14 Å, 1 O–Ta from 4.10 to 3.22 Å, 1 O–Ta from 3.91 to 3.40 Å, 1 O–Ta from 4.80 to 3.57 Å and 5 more, which may include new bonds.", "The crystal's gap in r²SCAN is 4.17 eV, and the vacancy leaves 1.0 electrons in it, about 0.5 eV above the valence band, and 1.0 empty states in it, about 2.2 eV above the valence band. Further filled levels lie up to about 0.2 eV above the valence band.", "A learned potential (PET-OMat) gave DFT its first guesses. It also pushed the atoms around this vacancy to look for other minima, and the lowest that it reached in that way led DFT to the form that counts. Such a search can miss a still lower one. 20 further starting structures for DFT, on two of the sites, had a new bond or two between the vacancy's anions, or one anion moved into the empty site. Those gave no clearly lower form. Also relaxed: Ta1 from a pushed guess, 0.09 eV higher (its largest move is O's 1.80 Å and its shortest new contact is O–O at 1.31 Å); Ta2 from a starting structure with bonded anions, 0.42 eV higher (its largest move is O's 1.88 Å and its shortest new contact is O–O at 1.31 Å); Ta1 from a starting structure with an anion in the empty site, 0.45 eV higher (its largest move is O's 1.82 Å, its shortest new contact is O–O at 1.32 Å and its highest filled level lies about 0.7 eV above the valence band); Ta1 from a starting structure with an anion in the empty site, 0.50 eV higher; Ta2 from a starting structure with bonded anions, 0.64 eV higher; Ta2 from a starting structure with an anion in the empty site, 1.70 eV higher; Ta1 from a starting structure with bonded anions, 2.10 eV higher; Ta1 from a starting structure with an anion in the empty site, 2.15 eV higher; Ta2 from a starting structure with bonded anions, 2.15 eV higher; Ta1 from a starting structure with bonded anions, 2.30 eV higher; Ta1 from a starting structure with bonded anions, 2.61 eV higher; Ta1 from a starting structure with an anion in the empty site, 2.72 eV higher; and 5 more. A further site was relaxed only with that potential, which can't rule out Ta3."]}, "run_times": {"this_property": ["The learned potential PET-OMat, relaxations of a supercell with a vacancy (95 atoms, 3 defect positions): 3.8 min on 16 vCPUs (AMD EPYC).", "r²SCAN relaxation in a fixed cell, 49 runs (9 k-points): from 49 s (96 atoms, 8 steps) to 4.8 min (95 atoms, spin-polarised, 20 steps) on 16 vCPUs (AMD EPYC), summing to 1.8 h.", "r²SCAN single point, 54 runs: from 14 s (48 atoms, 36 k-points) to 2.3 min (95 atoms, 9 k-points, spin-polarised) on 16 vCPUs (AMD EPYC), summing to 51 min.", "r²SCAN single point (48 atoms, 18 k-points): 24 s on 4 vCPUs (AMD EPYC).", "Together these used 43 vCPU-hours.", "Its runs, timed or not, include those on the perfect crystal, but not any shared ones behind its element's energy."]}}